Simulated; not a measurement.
{"material": "P6₃/mmc NiSb(0001) on P6₃/mmc Pt₂Si₃(0001)", "family": "joints between two conductors", "design": {"substrate": "Pt2Si3", "film": "NiSb", "fit": 1}, "method": "One abrupt interface between two stoichiometric slabs in vacuum, at 0 K, with the film strained to the substrate. Indices are on the axes of each space group's standard setting. Each crystal was relaxed beforehand in r²SCAN+rVV10 in VASP. The learned potential PET-MAD ranked its faces and endings, and with D3 chose the arrangement, and but for magnetic metals and some other magnets set the film's thinning and inner displacements and each slab's far face, which DFT holds as they are. r²SCAN+rVV10 in our DFT code (PAW, 480 eV, dipole correction) relaxed up to 6 Å on each side of the interface, and the same atoms of each slab alone, for up to three pairs of endings. The values are those of the pair with the highest work of separation less the cost of its two cuts, which is the potential's less what the bare slabs gain in DFT.", "check_against_measurements": {"summary": "The works were compared with published values for 30 pairs. The 6 pairs of solid elements, whose values rest on estimated surface energies, were 0.27 J/m² off (root mean square), but the 24 of a metal on a carbide, nitride or boride, mostly measured as liquid drops and then raised by 28% (the median by which the solid metals' calculated surface energies exceed their liquids' measured surface tensions), were 1.3 J/m² too high on average, and their differences hardly beat predicting none (1.15 against 1.26 J/m²). The work functions of 41 faces, nearly all of elements, were 0.31 eV off, and 0.11 eV too low on average. Works between other compounds, and the distance, are unchecked. About a fifth of the library was added after this comparison: most of its magnets, ordered alloys and semimetals, every crystal of over 24 atoms, and those with Pr, Nd or a noble gas.", "properties": {"work of separation": {"bar": "missed, with an error in a change of 1.18 J/m², against a bar of 0.45 and 1.44 for predicting no change", "least_change_taken_as_resolved": "1.45 J/m²"}, "contact potential": {"bar": "missed, with an error in a change of 0.41 eV, against a bar of 0.30 and 0.82 for predicting no change", "least_change_taken_as_resolved": "0.45 eV"}}}, "warnings": ["Nothing tests how far the two crystals would react in time, or whether this interface could be grown. Other faces, endings or oxygen contents can give very different values."], "substrate": {"formula": "Pt2Si3", "space_group": "P6_3/mmc", "lattice_lengths_A": [3.903, 3.903, 12.003], "face": "(0001)", "cells_in_the_ending": 1, "outer_planes_before_relaxing": "Si, Pt at 1.4 Å, Si at 2.2 Å", "on_the_relaxed_bare_face": "each element's outermost atom lies at a depth of 0.0 Å for Si and 0.7 Å for Pt", "bare_work_function_eV": 4.18}, "film": {"formula": "NiSb", "space_group": "P6_3/mmc", "lattice_lengths_A": [3.915, 3.915, 5.102], "face": "(0001)", "cells_in_the_ending": 1, "outer_planes_before_relaxing": "Ni, Sb at 1.3 Å, Ni at 2.6 Å", "on_the_relaxed_bare_face": "each element's outermost atom lies at a depth of 0.0 Å for Ni and 1.0 Å for Sb", "note": "The lattice lengths are the unstrained crystal's, and the bare levels the strained film's.", "bare_work_function_eV": 4.54}, "fit": "1 cell of NiSb(0001) on 1 of Pt₂Si₃(0001), with [2-1-10] along [11-20], in 13.2 Å² and 20 atoms; the film is strained by −0.3% and −0.3% in the plane and +0.5% along its normal", "values": {"work_of_separation_J_per_m2": 3.7, "shortest_distance_across_A": 2.49, "contact_potential_eV": 0.36}, "standard_errors": {"work_of_separation_J_per_m2": 0.04, "contact_potential_eV": 0.11, "shortest_distance_across_A": 0.08}, "definitions": {"work_of_separation_J_per_m2": "The energy to part the interface into two relaxed slabs, with the film still strained.", "shortest_distance_across_A": "The shortest distance between an atom of the substrate and one of the film.", "contact_potential_eV": "The film's work function less the substrate's, on the bare faces that join.", "standard_errors": "Rough allowances for tied endings, a field in a slab, charge in r²SCAN's bands or a semimetal's gap on the k-mesh. They aren't statistical, and leave out the method's own error."}, "search": ["the learned potential PET-MAD, with D3's dispersion, relaxed 96 placings of 6 pairs of endings, and has a work of separation of 3.82 J/m² for this one", "Pt₂Si₃ ends, before relaxing and in one cell of its face, in Si, Pt at 1.4 Å, Si at 2.2 Å", "NiSb ends, before relaxing and in one cell of its face, in Ni, Sb at 1.3 Å, Ni at 2.6 Å"], "other_endings": ["in the same DFT with Pt₂Si₃ ending in Si, Pt at 0.9 Å, Si at 2.2 Å, which ranks 0.04 J/m² behind: contact potential +0.17 eV and work of separation 3.61 J/m², with a bare work function of 4.37 eV for Pt₂Si₃ and Ni–Si nearest across (its joined cell's furthest atom, of Pt, moved 0.45 Å)", "in the same DFT with Pt₂Si₃ ending in Pt, Si at 0.9 Å, Si at 2.4 Å, which ranks 0.07 J/m² behind: contact potential +0.14 eV and work of separation 3.67 J/m², with a bare work function of 4.40 eV for Pt₂Si₃ and Ni–Si nearest across (its joined cell's furthest atom, of Pt, moved 0.10 Å)", "another pair of endings ties with the first, in this ranking or in the potential's alone, so its values could have come first"], "bonding": "shortest distance across 2.49 Å (Ni–Pt, the film's atom first); contacts within 1.17 times their covalent radii and 0.7 Å of both atoms' shortest: Ni–Pt 7.6 per nm² at 2.49 Å, Ni–Si 22.7 per nm² at 2.50–2.51 Å", "structure": {"cell_A": [[3.903, 0.0, 0.0], [-1.951, 3.38, 0.0], [0.0, 0.0, 36.0]], "symbols": "Pt Si Si Pt Si Pt Si Si Pt Si Sb Ni Sb Ni Sb Ni Sb Ni Sb Ni", "substrate_atoms": 10, "positions_from_the_learned_potential_A": [[1.94, 1.13, 6.55], [-0.01, 2.26, 7.15], [1.94, 1.13, 8.88], [-0.01, 2.26, 9.63], [3.9, 0.01, 10.99], [-0.0, 2.25, 12.35], [1.95, 1.13, 13.22], [-0.0, 2.25, 14.76], [1.95, 1.12, 15.63], [3.9, 0.0, 17.02], [-0.01, 2.27, 29.45], [1.95, 1.14, 28.22], [-0.0, 0.02, 27.02], [1.94, 1.14, 25.68], [-0.01, 2.27, 24.43], [1.94, 1.14, 23.15], [-0.01, 0.01, 21.88], [1.94, 1.14, 20.62], [-0.01, 2.27, 19.3], [1.95, 1.14, 18.11]], "relaxed_positions_A": [[1.94, 1.13, 6.55], [-0.01, 2.26, 7.15], [1.94, 1.13, 8.88], [-0.01, 2.26, 9.63], [3.9, 0.01, 10.99], [-0.06, 2.29, 12.35], [1.91, 1.15, 13.24], [-0.01, 2.26, 14.78], [1.94, 1.13, 15.66], [3.89, 0.01, 17.04], [0.0, 2.26, 29.51], [1.95, 1.13, 28.29], [0.0, 0.01, 27.09], [1.95, 1.13, 25.74], [0.0, 2.26, 24.49], [1.95, 1.13, 23.21], [0.0, 0.01, 21.93], [1.95, 1.13, 20.66], [-0.0, 2.27, 19.34], [1.95, 1.14, 18.14]], "largest_force_eV_per_A": 0.026}, "run_times": ["structure search with the learned potential PET-MAD and D3 (20 atoms): 91 s on 16 vCPUs (Intel Xeon).", "r²SCAN+rVV10 relaxation of a slab in our DFT code, 7 runs (10 to 20 atoms): 22 to 82 s each on 16 vCPUs (AMD EPYC, Intel Xeon).", "r²SCAN+rVV10 single point of a slab in our DFT code, 7 runs (10 to 20 atoms): 8 to 54 s each on 16 vCPUs (Intel Xeon)."]}